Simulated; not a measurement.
{"formula": "Sc3RuAl3Si2", "space_group": "P-62m", "property": "electric field gradients and quadrupole couplings", "method": {"name": "r²SCAN", "program": "dft", "known_error": "In our tests on 74 crystals, 83 quadrupole couplings of various elements lay typically 10% from the measured ones, and within 25% four times in five, though small ones can be far off."}, "notes": ["The gradients are for atoms at rest. Vzz is the tensor's principal value of largest size. A coupling is the size of eQVzz/h, for the isotope's tabulated quadrupole moment Q (Stone, IAEA, INDC(NDS)-0833, 2021)."], "caution": "Some of these results are doubtful; see the notes after them.", "values": {"sites": {"Sc": {"Vzz_1e21_V_per_m2": -1.76, "asymmetry": 0.87, "isotope": "45Sc", "quadrupole_coupling_size_MHz": 9.37, "highest_NQR_line_MHz": 1.84}, "Ru": {"Vzz_1e21_V_per_m2": 1.65, "asymmetry": 0.0, "isotope": "101Ru", "quadrupole_coupling_size_MHz": 18.4, "highest_NQR_line_MHz": 5.52}, "Al": {"Vzz_1e21_V_per_m2": -2.84, "asymmetry": 0.59, "Vzz_axis": "along c", "isotope": "27Al", "quadrupole_coupling_size_MHz": 10.1, "highest_NQR_line_MHz": 2.85}, "Si": {"Vzz_1e21_V_per_m2": -1.67, "asymmetry": 0.0}}}, "structure": {"cell": {"a": 6.589, "c": 4.081}, "sites": [["Sc", "3f", 0.4233, 0, 0], ["Ru", "1a", 0, 0, 0], ["Al", "3g", 0.7629, 0, 0.5], ["Si", "2d", "1/3", "2/3", 0.5]], "relaxed_in": "r²SCAN", "starting_structure": "a calculated one from the Alexandria database"}, "ground_state": {"method": "r²SCAN", "program": "dft", "energy_above_hull_meV_per_atom": 0, "magnetic_order": "none"}, "notes_on_the_results": {"notes": ["By Löwdin's projections, Al's p orbital along the axis of Vzz holds 0.97 electrons, and the two across it 0.70 each on average. These counts move charge from anions to cations, so they compare only between sites with like neighbours, and to about 0.03 electron. In our tests such counts followed large changes of a gradient, but not always those of about 10%.", "At Sc, Ru and Si, a coarser mesh of k-points may change the gradient by up to a quarter, or by 0.04 × 10²¹ V/m² where it is small.", "Where the asymmetry is near 1, Vzz's sign and axis say little."]}, "run_times": {"this_property": ["r²SCAN single point with electric field gradients (9 atoms, 3,380 k-points): 15 s on 16 vCPUs (AMD EPYC).", "r²SCAN single point with electric field gradients (9 atoms, 1,600 k-points): 25 s on 4 vCPUs (AMD EPYC).", "r²SCAN single point (9 atoms, 768 k-points): 23 s on 4 vCPUs (AMD EPYC).", "Together these used 7.2 vCPU-minutes."]}}